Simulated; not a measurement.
{"formula": "K2PtF6", "space_group": "P-3m1", "property": "Bader charges", "method": {"name": "r²SCAN, with Bader's analysis of the density", "program": "our DFT code", "known_error": "In our tests on over 100 crystals, our DFT code's and VASP's mean charges of an element differed by 0.01 e in the median, and by about 0.3 e at most, in perchlorates, where our DFT code's match a calculation with all the electrons."}, "notes": ["A Bader charge is not an oxidation state: in a salt it's usually smaller, and in an alloy it also counts how the atoms share the space.", "Our own script averages the atoms' charges, and gives any maximum of the density on a bond between two like atoms of a non-metal or metalloid to those atoms.", "The values leave out spin–orbit coupling.", "The remaining notes are on the crystal's structure and ground state.", "In our tests on compounds of Rh, Ir, Pd, Pt or Au with oxygen or a halogen, the gap in r²SCAN was typically 30 to 50% narrower than HSE06's, which may itself be too wide.", "With spin–orbit coupling a gap in r²SCAN is usually too narrow, so it needn't be nearer the real one than the gap without."], "caution": "The crystal's structure or ground state is in some doubt; see the notes after the results.", "structure": {"cell": {"a": 5.771, "c": 4.57}, "sites": [["K", "2d", "1/3", "2/3", 0.284], ["Pt", "1a", 0, 0, 0], ["F", "6i", 0.1646, 0.8354, 0.7724]], "relaxed_in": "r²SCAN", "starting_structure": "a measured one from the Crystallography Open Database"}, "values": {"mean_charges_e": {"K": 0.92, "Pt": 2.0, "F": -0.64}, "mean_basin_volumes_Å3": {"K": 18.3, "Pt": 12.2, "F": 13.9}}, "ground_state": {"method": "r²SCAN", "program": "our DFT code", "energy_above_hull_meV_per_atom": 0, "magnetic_order": "none"}, "notes_on_the_results": {"notes": ["The remaining notes are on the crystal's structure and ground state.", "Only estimates put some other structures of this formula higher, so one may still be lower. They rest partly on a stored DFT result in our DFT code's r²SCAN+rVV10, shifted by a fit to the scale of our DFT code's r²SCAN, and partly on a structure that a learned potential relaxed, and DFT didn't."]}, "run_times": {"this_property": ["Our DFT code, r²SCAN single point with Bader charges (9 atoms, 384 k-points): 9 s on 4 vCPUs (AMD EPYC)."]}}